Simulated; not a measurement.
{"subject": "Segregation of Cl to the coincidence interface of Cu(111) with two sheets of graphene", "series": ["Guests at the coincidence interface of Cu(111) with two sheets of graphene, in which the guest changes", "Cl at the interfaces of Cu (fcc), in which the other material or the faces that meet changes"], "method": "Plane-wave PAW r²SCAN+rVV10, at a cutoff of 450 eV, with no spin–orbit coupling, zero-point energy or entropy. The periodic cell has 136 sites and one guest for every 0.66 nm² of the interface, 8.7 Å from its images. Its size is fixed, and its second interface, whose atoms are held, is 15.5 Å away across the Cu. The learned potential PET-MAD proposed forms at the interface from 64 starts. r²SCAN+rVV10 relaxed 9 of those forms, mostly the likeliest to be lowest. The perfect crystal, in a cell of 108 sites, was searched likewise. The starts had the guest both on sites and in holes, and an atom that it replaces goes to the perfect crystal. A guest beside a vacancy wasn't tried, and a large one may lie lower there. Nor was it tried on the sites of the C or inside that, where it may lie lower. Relaxations ran to 0.015 eV/Å, looser than the program's default, on 6 k-points with a Gaussian smearing of 0.25 eV. Each energy is a single point on 36 k-points, at a smearing of 0.15 eV, with a search for lower electronic states, extrapolated to no smearing. In those the program solves a few k-points and interpolates to the rest, which isn't its default, and the search's trials take a coarser mesh. The other cells' meshes are about as dense. The other methods are such single points on r²SCAN+rVV10's lowest structures, scaled to their own volume of Cu: rev-vdW-DF2 (390 eV, lengths × 1.0138) and RPBE+D4 (390 eV, lengths × 0.998). Neighbours are an element's atoms up to 1.25 times as far as its nearest. A segregation energy is a form's energy less that of the guest's lowest form in the perfect crystal, so a negative one means that the interface binds it. Whether the guest would dissolve or precipitate isn't tested.", "known_errors": "In our tests on 6 cases at interfaces, twice the area moved the lowest segregation energy by 0.04 eV on average (8% of the mean size, and at most 0.11 eV), and the change in the work of separation by 0.07 eV on average (8% of the mean size, and at most 0.18 eV). Harder searches on other potentials found a form over 0.05 eV lower, in the bulk or at the interface, in none of 20 random cases, and on the faces in 4 of 20. None of those tests had a compound wire or SiO2. ", "lab_check": "Too few measurements could be compared to pass or fail our segregation energies at interfaces. Against the only one, a loosely measured enthalpy at Al's interface with Al₂O₃, r²SCAN bound the guest too weakly, by 57% of the measured size.", "clean_interface": {"method": "r²SCAN+rVV10", "surface_cells_of_wire_and_partner": [12, 13], "angle_between_their_shortest_lattice_vectors_deg": 16.1, "wire_strain_percent": 0, "partner_principal_strains_percent": [-1.5, -1.5], "wire_thickness_A": 15.5, "partner_thickness_A": 6.6, "wire_atoms_in_a_full_layer": 12, "wire_atoms_added_at_the_interface": 0, "wires_outer_layers": [{"atoms": 12, "spacing_from_the_partners_first_layer_A": 3.26}], "pairs_across_the_interface": {"Cu-C": {"shortest_A": 3.28}}, "work_of_separation_J_m2": 0.49, "work_of_parting_one_layer_within_the_wire_J_m2": 3.25, "found_by": "learned potentials' searches over translations and the number of the wire's atoms, with the lowest forms relaxed in r²SCAN+rVV10. The orientation and termination were chosen, and the interface was kept sharp."}, "in_the_perfect_crystal": [{"form": "in place of Cu", "r²SCAN+rVV10": {"site_without_the_guest": {"neighbours": "12 Cu at a mean 2.52 Å", "Voronoi_volume_A3": 11.3}, "guest_to_neighbours_A": {"Cu": [2.59, 2.6, 2.6, 2.6, 2.6, 2.6, 2.6, 2.6, 2.6, 2.6, 2.6, 2.6]}, "guest_Voronoi_volume_A3": 12.4, "largest_move_of_the_host_A": 0.08, "guest_Bader_charge_e": -0.6, "guest_Hirshfeld_moment_muB": 0.0}, "rev-vdW-DF2": {"guest_Hirshfeld_moment_muB": 0.0}, "RPBE+D4": {"guest_Hirshfeld_moment_muB": 0.0}}], "at_the_interface": [{"form": "in place of Cu, 1.0 Å from the plane", "such_places_per_nm2": 4.56, "r²SCAN+rVV10": {"site_without_the_guest": {"neighbours": "9 Cu at a mean 2.51 Å and 8 C at a mean 3.70 Å", "Voronoi_volume_A3": 14.2}, "guest_off_that_site_A": 0.78, "guest_to_neighbours_A": {"Cu": [2.36, 2.37, 2.67, 2.69], "C": [2.95, 2.97, 3.1, 3.14, 3.27, 3.29, 3.57, 3.61]}, "guest_Voronoi_volume_A3": 16.8, "largest_move_of_the_host_A": 0.2, "guest_Bader_charge_e": -0.59, "guest_Hirshfeld_moment_muB": 0.0, "segregation_energy_eV": -2.37}, "rev-vdW-DF2": {"guest_Hirshfeld_moment_muB": 0.0}, "RPBE+D4": {"guest_Hirshfeld_moment_muB": 0.0}}, {"form": "in place of Cu, 1.0 Å from the plane", "such_places_per_nm2": 4.56, "r²SCAN+rVV10": {"site_without_the_guest": {"neighbours": "9 Cu at a mean 2.51 Å and 8 C at a mean 3.69 Å", "Voronoi_volume_A3": 14.2}, "guest_off_that_site_A": 0.78, "guest_to_neighbours_A": {"Cu": [2.35, 2.38, 2.65, 2.72], "C": [2.97, 3.0, 3.08, 3.14, 3.21, 3.24, 3.63, 3.69]}, "guest_Voronoi_volume_A3": 16.8, "largest_move_of_the_host_A": 0.2, "guest_Bader_charge_e": -0.59, "guest_Hirshfeld_moment_muB": 0.0, "segregation_energy_eV": -2.36}}, {"form": "in place of Cu, 1.0 Å from the plane", "such_places_per_nm2": 4.56, "r²SCAN+rVV10": {"site_without_the_guest": {"neighbours": "9 Cu at a mean 2.51 Å and 8 C at a mean 3.72 Å", "Voronoi_volume_A3": 14.2}, "guest_off_that_site_A": 0.77, "guest_to_neighbours_A": {"Cu": [2.34, 2.44, 2.54, 2.81, 2.91], "C": [2.87, 3.01, 3.06, 3.32, 3.36, 3.37, 3.49]}, "guest_Voronoi_volume_A3": 16.9, "largest_move_of_the_host_A": 0.23, "guest_Bader_charge_e": -0.6, "guest_Hirshfeld_moment_muB": 0.0, "segregation_energy_eV": -2.35}}, {"form": "in place of Cu, 1.0 Å from the plane (the roomiest site)", "such_places_per_nm2": 4.56, "r²SCAN+rVV10": {"site_without_the_guest": {"neighbours": "9 Cu at a mean 2.51 Å and 8 C at a mean 3.72 Å", "Voronoi_volume_A3": 14.2}, "guest_off_that_site_A": 0.78, "guest_to_neighbours_A": {"Cu": [2.35, 2.39, 2.62, 2.73], "C": [2.91, 2.93, 3.15, 3.2, 3.41, 3.43, 3.45, 3.49]}, "guest_Voronoi_volume_A3": 16.9, "largest_move_of_the_host_A": 0.23, "guest_Bader_charge_e": -0.6, "guest_Hirshfeld_moment_muB": 0.0, "segregation_energy_eV": -2.35}}, {"form": "interstitial, 0.5 Å from the plane", "such_places_per_nm2": 1.52, "r²SCAN+rVV10": {"nearest_site_of_the_clean_cell_A": 1.86, "guest_to_neighbours_A": {"Cu": [2.17, 2.17, 2.17], "C": [2.79, 2.79, 2.8, 2.81, 2.82, 2.82]}, "guest_Voronoi_volume_A3": 15.4, "largest_move_of_the_host_A": 0.36, "guest_Bader_charge_e": -0.55, "guest_Hirshfeld_moment_muB": 0.0, "segregation_energy_eV": -1.95}}, {"form": "interstitial, 0.5 Å from the plane", "such_places_per_nm2": 4.56, "r²SCAN+rVV10": {"nearest_site_of_the_clean_cell_A": 1.84, "guest_to_neighbours_A": {"Cu": [2.17, 2.18, 2.18], "C": [2.63, 2.75, 2.75, 2.98, 2.98, 3.1, 3.18]}, "guest_Voronoi_volume_A3": 15.6, "largest_move_of_the_host_A": 0.44, "guest_Bader_charge_e": -0.55, "guest_Hirshfeld_moment_muB": 0.0, "segregation_energy_eV": -1.94}}, {"form": "in place of Cu, 3.7 Å from the plane (the tightest site)", "such_places_per_nm2": 4.56, "r²SCAN+rVV10": {"site_without_the_guest": {"neighbours": "12 Cu at a mean 2.51 Å", "Voronoi_volume_A3": 11.2}, "guest_to_neighbours_A": {"Cu": [2.45, 2.45, 2.46, 2.57, 2.57, 2.58, 2.58, 2.59, 2.59, 2.79, 2.79, 2.8]}, "guest_Voronoi_volume_A3": 12.3, "largest_move_of_the_host_A": 0.15, "guest_Bader_charge_e": -0.6, "guest_Hirshfeld_moment_muB": 0.0, "segregation_energy_eV": -0.12}}], "lowest_form": {"segregation_energy_eV": {"r²SCAN+rVV10": -2.37, "rev-vdW-DF2": -2.07, "RPBE+D4": -2.36}, "agreement": "The methods agree on the sign. In r²SCAN+rVV10, rev-vdW-DF2 and RPBE+D4 the interface binds the guest. They span 0.30 eV, or 13% of the largest."}, "cohesion": {"method": "The cell is parted between its two materials by 13 Å of vacuum, with a dipole correction, and relaxed. The change in the work of separation is the guest's energy on the faces less that in its lowest form at the interface (Rice and Wang's measure), so a positive one strengthens it and a negative one embrittles it. This is ideal brittle parting, with no plasticity, and it matters only as far as the guest gathers there. r²SCAN+rVV10 relaxed 5 of the potential's forms on the faces. The two materials stay joined at the cell's second interface.", "lab_check": "This sort missed its lab check, of the sign of a guest's effect on adhesion. With the guest in the lowest form that counted on either face, r²SCAN (in some cases r²SCAN+rVV10) had the right sign in 12 of 13 cases where it lowers a measured adhesion, and in 6 of 11 where it raises one (3 of 11 before we found values on oxides' faces unsound, and stopped counting them). With the guest kept on the wire's face those were 9 of 13 and 9 of 11. Most of the measurements are loose, and a bare face can be far more reactive than a real one.", "with_the_guest_on_the_face_of_the_wire": {"form": "added, 1.9 Å beyond the outermost plane of the face of Cu", "r²SCAN+rVV10": {"guest_to_neighbours_A": {"Cu": [2.35, 2.36, 2.36]}, "largest_move_of_the_host_A": 0.16, "guest_Bader_charge_e": -0.55, "guest_Hirshfeld_moment_muB": 0.0, "change_in_work_function_eV": 0.07, "segregation_energy_eV": -3.85}, "rev-vdW-DF2": {"guest_Hirshfeld_moment_muB": 0.0}, "RPBE+D4": {"guest_Hirshfeld_moment_muB": 0.0}, "change_in_work_of_separation_eV_per_guest": {"r²SCAN+rVV10": -1.48, "rev-vdW-DF2": -1.24, "RPBE+D4": -1.57}, "at_this_coverage": {"r²SCAN+rVV10": {"J_m2": -0.36, "percent_of_the_clean_work": -73.5}}, "agreement": "The methods agree on the sign. In r²SCAN+rVV10, rev-vdW-DF2 and RPBE+D4 it lowers the work of separation of the interface. They span 0.33 eV, or 21% of the largest."}, "with_the_guest_on_the_face_of_the_other_material": {"form": "added, 2.9 Å beyond the outermost plane of the face of C", "r²SCAN+rVV10": {"guest_to_neighbours_A": {"C": [2.88, 3.18, 3.2, 3.22]}, "largest_move_of_the_host_A": 0.16, "guest_Bader_charge_e": -0.43, "guest_Hirshfeld_moment_muB": 0.49, "change_in_work_function_eV": 2.82, "segregation_energy_eV": -1.09}, "rev-vdW-DF2": {"guest_Hirshfeld_moment_muB": 0.49}, "RPBE+D4": {"guest_Hirshfeld_moment_muB": 0.47}, "change_in_work_of_separation_eV_per_guest": {"r²SCAN+rVV10": 1.27, "rev-vdW-DF2": 1.22, "RPBE+D4": 0.97}, "at_this_coverage": {"r²SCAN+rVV10": {"J_m2": 0.31, "percent_of_the_clean_work": 63.1}}, "agreement": "The methods agree on the sign. In r²SCAN+rVV10, rev-vdW-DF2 and RPBE+D4 it raises the work of this parting, which isn't the easiest. They span 0.30 eV, or 24% of the largest."}}, "structure": {"about": "The lowest form at the interface, relaxed in r²SCAN+rVV10, in Å, from the guest outwards. The interface is normal to z.", "cell": [[7.552, 4.36, 0.0], [-7.552, 4.36, 0.0], [0.0, 0.0, 22.1]], "atoms": "Cl 0.00 0.00 0.00; Cu 2.24 0.20 -0.73; Cu 0.93 -2.05 -0.73; Cu 0.93 2.39 -0.74; Cu -1.61 -2.02 -0.73; C -0.46 -0.84 2.79; C 0.90 -0.51 2.79; Cu -1.63 2.40 -0.74; Cu -2.90 0.19 -0.74; Cu 0.91 0.91 -2.79; Cu -0.34 -1.26 -2.79; C -1.43 0.16 2.75; C 1.28 0.83 2.74; C -1.04 1.50 2.71; C 0.32 1.84 2.71; Cu -1.60 0.91 -2.75; C -0.85 -2.18 2.70; C 1.86 -1.51 2.70; Cu 2.17 -1.27 -2.76; C -2.78 -0.17 2.66; C 2.64 1.17 2.67; Cu 3.44 -2.00 -0.73; Cu -0.35 3.08 -2.75; Cu -2.85 -1.26 -2.75; C 0.12 -3.19 2.65; C -2.01 2.51 2.64; C 1.48 -2.85 2.65; C 0.70 3.18 2.64; C -2.20 -2.52 2.65; C 3.22 -1.18 2.65; C -3.17 -1.51 2.64; C 3.61 0.16 2.64; Cu 3.43 0.91 -2.75; Cu 0.92 -3.44 -2.74; Cu -4.11 -1.98 -0.71; C -3.75 0.83 2.63; Cu 2.17 3.08 -2.75; Cu -1.59 -3.44 -2.75; C 3.03 2.51 2.63; Cu 4.70 0.20 -0.70; C -3.36 2.18 2.63; Cu 0.92 -0.55 -4.80; C -0.27 4.19 2.62; Cu -4.12 0.91 -2.75; Cu -0.35 1.64 -4.80; Cu -1.60 -0.54 -4.79; Cu -5.38 0.18 -0.70; Cu 2.18 1.64 -4.80; Cu -0.34 -2.73 -4.80; Cu 4.69 -1.27 -2.75; C 4.96 0.50 2.62; C -5.11 0.50 2.61; Cu -2.87 1.64 -4.80; C -0.06 0.46 5.90; Cu 3.44 -0.54 -4.80; Cu 2.18 -2.73 -4.79; C 0.91 -0.55 5.90; C -1.42 0.12 5.89; C -5.49 -0.84 2.62; C 0.33 1.80 5.90; Cu 0.91 3.82 -4.78; C 0.52 -1.89 5.90; C -1.80 -1.22 5.89; C 2.26 -0.22 5.90; Cu -4.13 -0.55 -4.78; C -0.84 -2.23 5.90; C -2.38 1.13 5.89; C 1.68 2.13 5.89; C 5.93 -0.51 2.62; C 2.65 1.13 5.89; C -0.64 2.80 5.90; C -2.00 2.47 5.90; C 1.49 -2.90 5.89; C 3.23 -1.22 5.90; Cu -0.35 0.18 -6.84; C -3.16 -1.56 5.89; Cu 4.69 1.64 -4.78; C -1.22 -3.57 5.90; C -3.74 0.79 5.89; C 2.84 -2.56 5.89; Cu 2.17 0.18 -6.84; Cu 0.92 -2.00 -6.84; C -4.13 -0.55 5.88; C -0.25 4.15 5.90; Cu 7.21 0.17 -0.72; C 4.01 1.46 5.89; Cu 0.91 2.36 -6.83; Cu -1.60 -2.00 -6.83; Cu -1.61 2.36 -6.83; Cu -2.86 0.18 -6.83; C 4.59 -0.89 5.90; Cu 5.95 -0.54 -4.78; C 4.97 0.46 5.90; Cu 3.43 -2.00 -6.84; Cu 3.43 2.36 -6.84; C -5.48 -0.89 5.89; Cu 4.69 0.18 -6.84; Cu -5.38 0.18 -6.84; C -6.45 0.12 5.89; Cu 0.91 0.91 -8.88; Cu -0.35 -1.27 -8.88; Cu -1.61 0.91 -8.88; Cu -0.35 0.18 9.16; Cu 2.17 -1.27 -8.88; Cu -0.35 3.08 -8.88; Cu 2.17 0.18 9.16; Cu -2.86 -1.27 -8.88; Cu 0.91 -2.00 9.16; Cu 0.91 2.35 9.16; Cu -1.61 -2.00 9.16; Cu 3.43 0.91 -8.88; Cu 0.91 -3.45 -8.88; Cu -1.61 2.36 9.16; Cu -2.87 0.18 9.16; Cu 2.17 3.09 -8.88; Cu -4.12 0.91 -8.88; Cu 7.21 0.18 -6.84; Cu 3.42 -2.00 9.16; Cu 3.43 2.36 9.16; Cu 4.69 -1.27 -8.88; Cu 4.69 0.18 9.16; Cu -5.39 0.17 9.16; Cu 5.95 0.91 -8.88; Cu 0.91 -0.55 -10.92; Cu -0.35 1.63 -10.92; Cu -1.61 -0.55 -10.92; Cu 2.17 1.63 -10.92; Cu -0.35 -2.73 -10.92; Cu -2.87 1.63 -10.92; Cu 3.43 -0.55 -10.92; Cu 2.17 -2.73 -10.92; Cu 0.91 3.81 -10.92; Cu 7.20 0.17 9.16; Cu -4.13 -0.55 -10.92; Cu 4.69 1.63 -10.92; Cu 5.94 -0.55 -10.92"}, "run_times": ["r²SCAN+rVV10 stresses of the perfect crystal, for its lattice, in the DFT code (1 atoms): 5 s on 16 vCPUs (AMD EPYC).", "relaxations with the learned potential PET-MAD, which propose the guest's sites, 3 runs (108 to 136 atoms): 114 to 536 s each on 16 vCPUs (AMD EPYC).", "r²SCAN+rVV10 relaxation, 22 runs (108 to 137 atoms): 95 to 1,760 s each on 8 vCPUs (AMD EPYC, Intel Xeon).", "r²SCAN+rVV10 single point, with a search for lower electronic states, in the DFT code, 15 runs (108 to 137 atoms): 357 to 4,385 s each on 16 vCPUs (AMD EPYC, Intel Xeon).", "rev-vdW-DF2 stresses of the perfect crystal, for its lattice, in the DFT code (1 atoms): 6 s on 16 vCPUs (AMD EPYC).", "rev-vdW-DF2 single point, with a search for lower electronic states, in the DFT code, 2 runs (108 atoms): 392 to 596 s each on 8 vCPUs (AMD EPYC).", "RPBE+D4 stresses of the perfect crystal, for its lattice, in the DFT code (1 atoms): 6 s on 16 vCPUs (AMD EPYC).", "RPBE+D4 single point, with a search for lower electronic states, in the DFT code, 2 runs (108 atoms): 452 to 512 s each on 8 vCPUs (AMD EPYC).", "rev-vdW-DF2 single point, with a search for lower electronic states, in the DFT code, 5 runs (136 to 137 atoms): 227 to 1,046 s each on 16 vCPUs (AMD EPYC, AMD EPYC 9755, Intel Xeon).", "RPBE+D4 single point, with a search for lower electronic states, in the DFT code, 5 runs (136 to 137 atoms): 228 to 884 s each on 16 vCPUs (AMD EPYC, Intel Xeon).", "rev-vdW-DF2 single point, with a search for lower electronic states, in the DFT code (136 atoms): 24 s on one H200.", "RPBE+D4 single point, with a search for lower electronic states, in the DFT code (136 atoms): 29 s on one H200."]}